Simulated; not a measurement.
{"material": "amorphous La₆₁Al₃₉ oxynitride with 49% N", "nominal_atomic_percent": {"Al": 17.69, "La": 27.67, "N": 26.78, "O": 27.87}, "how_its_cells_were_made": "The learned potential PET-MAD-S 1.6 cooled 6 melts of about 97 atoms (starting temperature 3400 to 3900 K) at 75 to 86 K/ps, with its pressure corrected to DFT's, to 45% of their starting temperature, and then to 300 K in a few ps. VASP, in r²SCAN+rVV10 without spin, then relaxed each glass's atoms and volume at 0 K. Springs kept the hot anions from pairing. So fast a quench leaves more disorder than a real glass has, and the composition may really crystallise or unmix.", "cells": 6, "density": {"method": "The volume that VASP's r²SCAN+rVV10 gave after the learned potential's quench.", "known_error": "It was 4% from the measured density (root mean square) in 45 oxide glasses and dense films.", "g_per_cm3": 5.36}, "thermal_conductivity": {"method": "Calculated by the harmonic theory of Allen and Feldman, in r²SCAN+rVV10 without spin, by our plane-wave PAW DFT code. That relaxed each cell's atoms again at its volume, to 0.003 eV/Å, and found its force constants by perturbation theory, at 500 eV and Γ. They were interpolated to 4×4×4 wavevectors, with the long-ranged forces of the Born charges. A mode's diffusivity sums its couplings to the others by the heat flux, and we gave that sum's delta function a Gaussian's standard deviation of 1 to 1.1 meV, which is four spacings of the lower half of the modes. The modes have Bose–Einstein statistics, and the structure is frozen at every temperature. Anharmonicity, the long free paths of sound waves, any electrons' heat and a film's interfaces are left out.", "known_error": "It usually reads low, and it failed its check on films. For about 55 bulk oxide glasses at room temperature, it gave a median 0.8 of the measured value, and 0.65 to 1.1 for eight in ten. About a quarter of those were measured as diffusivities, which we multiplied by our own heat capacities. For 19 oxide and nitride films the median was 0.8 too, but that range was 0.5 to 1.6, and it predicted the changes between one laboratory's films no better than assuming none. In–Zn and In–Ga–Zn oxides read 0.45 to 0.75, and no oxide of Hf or Zr could be checked. Other temperatures are nearly unchecked, and the cold values can be much lower still, as Si₃N₄'s was at 100 K.", "numerical_tests": "In tests on three to fourteen oxide cells each, other k-points, a higher cutoff or HSE06 moved the value at 300 K by under 2%. Twice the atoms moved Al₂O₃'s by 2%, and SiO₂'s by −1 ± 8%. VASP's force constants, with our own sum, agreed within 3% in two cells.", "cautions": ["Some of these results are doubtful; see the notes after them."], "at_300_k_w_per_m_k": 0.714, "its_standard_error_over_the_cells": 0.007, "by_cell_at_300_k_w_per_m_k": {"1": 0.73, "2": 0.715, "3": 0.71, "4": 0.727, "5": 0.722, "6": 0.68}, "thermal_diffusivity_at_300_k_mm2_per_s": 0.355, "by_temperature_w_per_m_k": {"100 K": 0.368, "150 K": 0.502, "200 K": 0.599, "250 K": 0.667, "300 K": 0.714, "400 K": 0.772, "500 K": 0.803, "600 K": 0.822}, "notes_on_the_results": {"cautions": ["In cells 3, 4 and 5, some interpolated modes away from Γ are imaginary, and are left out.", "In cell 3, halving or doubling the Gaussian changes the value at 100 K by 10%."]}}, "minimum_thermal_conductivity": {"method": "Cahill and Pohl's formula, for comparison, with the speeds of sound from Voigt's averages of VASP's r²SCAN+rVV10 elastic constants. For those a learned potential proposed how the ions follow a strain.", "known_error": "For about 75 oxides and nitrides, the value at 300 K was a median 1.0 times the measured one, and 0.7 to 1.6 for eight in ten. Such cells' Young's moduli average about a fifth under the measured ones, so the speeds are probably a tenth low.", "longitudinal_and_transverse_speeds_km_per_s": [5.05, 2.53], "at_300_k_w_per_m_k": 0.81, "at_high_temperature_w_per_m_k": 0.89}, "thermodynamics": {"method": "Our harmonic sums over the same r²SCAN+rVV10 modes of our DFT code, at constant volume.", "known_error": "They weren't checked against measurements. They leave out anharmonicity, expansion, the glass transition and the configurational entropy.", "heat_capacity_j_per_g_k": {"100 K": 0.172, "150 K": 0.247, "200 K": 0.303, "250 K": 0.345, "300 K": 0.375, "400 K": 0.414, "500 K": 0.436, "600 K": 0.45}, "vibrational_entropy_at_300_k_j_per_k_and_mole_of_atoms": 22.1, "zero_point_energy_mev_per_atom": 64.2}, "vibrations": {"method": "Our sums over the same harmonic r²SCAN+rVV10 modes and Allen–Feldman diffusivities of our DFT code, with the cells pooled. A participation ratio is 1 where all atoms share a mode's energy equally.", "known_error": "They weren't checked against measurements. In four cells of various glasses, VASP's wavenumbers agreed within about 5 cm⁻¹ (root mean square). So small a cell describes the lowest band poorly, and overstates a localised mode's participation ratio.", "columns": ["per cent of the modes", "their mean diffusivity in mm²/s", "per cent of the conductivity at 300 K", "their mean participation ratio at Γ", "per cent of the infrared intensity at Γ, by the Born charges of every cell"], "by_wavenumber_per_cm": {"0 to 50": [2.8, 0.748, 7.6, 0.16, 0.3], "50 to 100": [10.3, 0.455, 16.9, 0.22, 1.4], "100 to 150": [11.0, 0.371, 14.4, 0.25, 3.4], "150 to 200": [8.9, 0.293, 9.0, 0.35, 8.8], "200 to 250": [7.5, 0.286, 7.1, 0.39, 9.4], "250 to 300": [8.1, 0.321, 8.2, 0.36, 7.9], "300 to 350": [7.8, 0.357, 8.3, 0.36, 7.8], "350 to 400": [7.2, 0.379, 7.7, 0.38, 9.3], "400 to 450": [6.2, 0.409, 6.6, 0.37, 8.6], "450 to 500": [5.3, 0.38, 4.8, 0.34, 5.4], "500 to 550": [4.6, 0.322, 3.3, 0.3, 5.8], "550 to 600": [4.0, 0.238, 1.9, 0.23, 5.4], "600 to 650": [4.0, 0.203, 1.5, 0.19, 8.3], "650 to 700": [3.8, 0.213, 1.3, 0.17, 5.8], "700 to 750": [3.1, 0.167, 0.7, 0.12, 5.1], "750 to 800": [2.5, 0.163, 0.5, 0.09, 3.3], "800 to 850": [1.4, 0.068, 0.1, 0.05, 2.1], "850 to 900": [0.9, 0.042, 0.0, 0.03, 1.2], "900 to 950": [0.5, 0.024, 0.0, 0.02, 0.8], "950 to 1000": [0.1, 0.004, 0.0, 0.02, 0.1]}}, "dielectric_response": {"method": "Perturbation theory in r²SCAN+rVV10 by our DFT code, on a shifted 2×2×2 mesh, with the ions' part from the harmonic modes at Γ. One soft mode can dominate that part in a cell, so these are medians over every cell.", "known_error": "These weren't themselves checked against measurements. In 356 oxide cells both constants were a median 2% above those of a method in VASP, whose static constant erred by about 25% against measured oxides. That one was 1.6 to 1.8 times too high for five of nine films with much La or Zr, and only 0.4 to 0.6 of the four highest measured constants, those of Nb₂O₅, SrTa₂O₆, LaLuO₃ and a bismuth borate.", "electronic_dielectric_constant": 5.1, "static_dielectric_constant": 24.4, "mean_born_charges_e": {"Al": 2.49, "La": 3.94, "N": -3.05, "O": -2.58}}, "run_times": ["r²SCAN+rVV10 relaxation, perturbation theory with a field and Allen–Feldman sums in our DFT code, 6 runs (97 atoms): 526 to 620 s each on 16 vCPUs (AMD EPYC)."]}